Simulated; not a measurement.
{"formula": "Ce2CuGe6", "space_group": "Amm2", "property": "Bader charges", "method": {"name": "r²SCAN, with Bader's analysis of the density", "program": "our DFT code", "known_error": "In our tests on over 100 crystals, our DFT code's and VASP's mean charges of an element differed by 0.01 e in the median, and by about 0.3 e at most, in perchlorates, where our DFT code's match a calculation with all the electrons."}, "notes": ["Sites are numbered by element in the order of the structure's list, and are given only where an element's atoms differ by 0.05 e or more.", "A Bader charge is not an oxidation state: in a salt it's usually smaller, and in an alloy it also counts how the atoms share the space.", "Our own script averages the atoms' charges, and gives any maximum of the density on a bond between two like atoms of a non-metal or metalloid to those atoms.", "The remaining notes are on the crystal's structure and ground state.", "A real form can lie above another if it is made at high pressure or temperature. DFT can also misrank two forms, as r²SCAN puts rutile above anatase, and hcp Co above bcc.", "r²SCAN leaves the 4f electron of trivalent Ce at the Fermi level, which can make an insulator a metal. A partly filled 4f shell has several states in r²SCAN, and a calculation can end in one that is up to 0.1 eV per atom above the lowest.", "r²SCAN can give a metal moments that are too large, or that the real one lacks, and can choose the wrong order."], "caution": "Some of these results are doubtful; see the notes after them.", "values": {"mean_charges_e": null}, "structure": {"cell": {"a": 4.19, "b": 4.101, "c": 21.709}, "sites": [["Ce", "2a", 0, 0, 0], ["Ce", "2a", 0, 0, 0.3317], ["Cu", "2b", 0.5, 0, 0.5562], ["Ge", "2a", 0, 0, 0.6133], ["Ge", "2a", 0, 0, 0.7262], ["Ge", "2b", 0.5, 0, 0.1137], ["Ge", "2b", 0.5, 0, 0.2272], ["Ge", "2b", 0.5, 0, 0.4469], ["Ge", "2b", 0.5, 0, 0.8791]], "relaxed_in": "r²SCAN", "starting_structure": "a calculated one from the Materials Project"}, "ground_state": {"method": "r²SCAN", "program": "our DFT code", "energy_above_hull_meV_per_atom": 61, "magnetic_order": "ferrimagnetic", "kind_of_order_is_decided_in_this_method": false}, "notes_on_the_results": {"notes": ["A run for this analysis departs from the ground state's: a moment differs by 1.82 μB. So one of the two isn't converged, or they are in different states. For that reason its figures, which follow, don't count as the crystal's values.", "Bader charges, in e, as each element's mean: Ce +1.42, Cu −0.30 and Ge −0.43.", "Where an element's atoms differ, their charges by site are: Ge1 −0.21, Ge2 −0.26, Ge3 −0.18, Ge4 −0.25, Ge5 −0.84 and Ge6 −0.81.", "The atoms' regions have mean volumes, in Å³, of: Ce 21.0, Cu 13.9 and Ge 21.8.", "The remaining notes are on the crystal's structure and ground state.", "The crystal lies 61 meV per atom above another structure of this formula, one built by analogy with a form of Dy₂PdGe₆, in space group Cmce, which is not calculated here and has only an estimate. Such an estimate is often off by about 5 meV per atom. The estimate rests on a stored DFT result in our DFT code's r²SCAN.", "The magnetic order is undecided, since the lowest states are too close to rank with confidence.", "In its magnetic order, a distortion shifts atoms by up to 0.01 Å, which is averaged out in the structure that is given."]}, "run_times": {"this_property": ["Our DFT code, r²SCAN single point with Bader charges (18 atoms, 240 k-points, spin-polarised): 18 min on 32 vCPUs (AMD EPYC)."]}}